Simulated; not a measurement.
{"material": "amorphous B₄₆Si₃₁Zr₂₃ oxide", "nominal_atomic_percent": {"B": 16.61, "O": 63.9, "Si": 11.19, "Zr": 8.3}, "how_its_cells_were_made": "The learned potential PET-MAD-S 1.6 cooled 6 melts of about 97 atoms (starting temperature 4100 to 4400 K) at 110 to 120 K/ps, with its pressure corrected to DFT's, to 45% of their starting temperature, and then to 300 K in a few ps. VASP, in r²SCAN+rVV10 without spin, then relaxed each glass's atoms and volume at 0 K. Springs kept the hot anions from pairing. So fast a quench leaves more disorder than a real glass has, and the composition may really crystallise or unmix.", "cell": "Number 6 of 6. One cell's values scatter about the glass's.", "atoms_in_the_cell": {"B": 16, "O": 62, "Si": 11, "Zr": 8}, "structure": {"method": "A learned potential's quench, last relaxed in r²SCAN+rVV10 by our DFT code.", "cubic_cell_side_angstrom": 10.664, "positions_angstrom": {"B": [[0.87, 5.86, 3.73], [2.97, 8.97, 6.32], [0.14, 2.98, 1.39], [3.28, 4.97, 7.43], [1.05, 8.1, 2.45], [10.32, 6.19, 1.61], [6.08, 7.34, 1.32], [1.52, 4.06, 10.35], [5.24, 3.31, 3.85], [4.96, 8.3, 9.2], [0.01, 9.97, 3.77], [3.89, 3.37, 9.91], [3.99, 2.56, 7.47], [5.54, 5.33, 5.2], [0.24, 0.55, 7.78], [4.94, 9.12, 2.6]], "O": [[8.04, 9.19, 9.34], [1.24, 2.57, 2.12], [8.26, 4.75, 3.82], [10.21, 10.12, 8.23], [9.57, 2.78, 1.85], [2.19, 5.64, 7.04], [7.17, 1.82, 2.53], [4.67, 4.17, 10.65], [1.15, 7.28, 3.66], [10.59, 3.09, 4.38], [8.47, 3.09, 7.92], [5.31, 7.79, 2.36], [10.23, 9.44, 4.95], [5.11, 3.93, 2.61], [2.15, 5.22, 4.14], [8.59, 5.21, 6.39], [9.16, 5.9, 0.98], [1.64, 5.37, 9.99], [4.09, 1.37, 6.87], [1.38, 7.82, 9.34], [7.25, 3.11, 0.24], [9.44, 5.37, 8.94], [0.18, 4.19, 7.25], [3.15, 0.23, 10.54], [0.33, 3.6, 0.17], [5.7, 3.99, 4.95], [2.55, 3.19, 10.14], [6.01, 5.82, 6.39], [10.66, 5.53, 4.9], [8.37, 8.89, 6.72], [4.43, 9.34, 3.83], [0.39, 9.32, 2.67], [2.47, 8.26, 2.02], [7.86, 0.59, 7.69], [10.27, 1.45, 6.95], [5.43, 9.63, 9.46], [0.0, 0.69, 3.7], [5.01, 9.97, 1.57], [4.36, 2.6, 8.82], [8.77, 7.25, 4.73], [6.13, 5.95, 1.1], [5.04, 1.72, 0.9], [7.19, 0.36, 0.3], [0.4, 7.34, 1.32], [4.97, 2.01, 4.05], [6.82, 8.2, 0.58], [8.19, 2.06, 5.44], [3.33, 3.65, 6.88], [2.54, 10.08, 5.64], [3.48, 5.86, 1.65], [5.62, 7.65, 8.21], [2.15, 2.15, 4.67], [4.25, 5.39, 8.24], [0.2, 5.36, 2.55], [3.35, 9.14, 7.66], [6.78, 5.44, 8.96], [3.11, 7.79, 5.68], [3.05, 0.69, 2.56], [1.52, 0.77, 8.16], [10.52, 7.48, 6.8], [4.9, 6.12, 4.33], [4.13, 7.72, 10.09]], "Si": [[9.28, 4.43, 7.61], [9.01, 5.66, 4.9], [5.72, 6.07, 7.94], [0.9, 2.01, 3.6], [8.61, 9.85, 8.0], [6.84, 9.58, 10.34], [3.96, 0.54, 1.24], [8.65, 1.78, 6.93], [4.77, 4.94, 1.42], [6.68, 1.77, 1.0], [9.52, 8.26, 5.78]], "Zr": [[7.93, 4.9, 10.46], [3.35, 7.19, 3.81], [3.32, 0.21, 8.57], [3.65, 0.63, 4.48], [0.65, 6.43, 8.26], [1.38, 4.02, 5.59], [8.55, 2.78, 3.6], [2.42, 7.17, 0.27]]}}, "density": {"method": "The volume that VASP's r²SCAN+rVV10 gave after the learned potential's quench.", "known_error": "It was 4% from the measured density (root mean square) in 45 oxide glasses and dense films.", "g_per_cm3": 3.02}, "thermal_conductivity": {"method": "Calculated by the harmonic theory of Allen and Feldman, in r²SCAN+rVV10 without spin, by our plane-wave PAW DFT code. That relaxed the cell's atoms again at its volume, to 0.003 eV/Å, and found its force constants by perturbation theory, at 500 eV and Γ. They were interpolated to 4×4×4 wavevectors, with the long-ranged forces of the Born charges. A mode's diffusivity sums its couplings to the others by the heat flux, and we gave that sum's delta function a Gaussian's standard deviation of 1.7 meV, which is four spacings of the lower half of the modes. The modes have Bose–Einstein statistics, and the structure is frozen at every temperature. Anharmonicity, the long free paths of sound waves, any electrons' heat and a film's interfaces are left out.", "known_error": "It usually reads low, and it failed its check on films. For about 55 bulk oxide glasses at room temperature, it gave a median 0.8 of the measured value, and 0.65 to 1.1 for eight in ten. About a quarter of those were measured as diffusivities, which we multiplied by our own heat capacities. For 19 oxide and nitride films the median was 0.8 too, but that range was 0.5 to 1.6, and it predicted the changes between one laboratory's films no better than assuming none. In–Zn and In–Ga–Zn oxides read 0.45 to 0.75, and no oxide of Hf or Zr could be checked. Other temperatures are nearly unchecked, and the cold values can be much lower still, as Si₃N₄'s was at 100 K.", "at_300_k_w_per_m_k": 0.666, "along_x_y_and_z_at_300_k_w_per_m_k": [0.495, 0.79, 0.713], "by_temperature_w_per_m_k": {"100 K": 0.365, "150 K": 0.483, "200 K": 0.562, "250 K": 0.621, "300 K": 0.666, "400 K": 0.733, "500 K": 0.778, "600 K": 0.81}}, "dielectric_response": {"method": "Perturbation theory in r²SCAN+rVV10 by our DFT code, on a shifted 2×2×2 mesh, with the ions' part from the harmonic modes at Γ. One soft mode can dominate that part in a cell.", "known_error": "These weren't themselves checked against measurements. In 356 oxide cells both constants were a median 2% above those of a method in VASP, whose static constant erred by about 25% against measured oxides. That one was 1.6 to 1.8 times too high for five of nine films with much La or Zr, and only 0.4 to 0.6 of the four highest measured constants, those of Nb₂O₅, SrTa₂O₆, LaLuO₃ and a bismuth borate.", "electronic_dielectric_constant": 2.8, "static_dielectric_constant": 7.72, "mean_born_charges_e": {"B": 2.39, "O": -1.83, "Si": 3.45, "Zr": 4.63}}, "run_times": ["r²SCAN+rVV10 relaxation, perturbation theory with a field and Allen–Feldman sums in our DFT code (97 atoms): 364 s on 16 vCPUs (AMD EPYC)."]}